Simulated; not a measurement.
{"formula": "C4H6HgN8S2", "space_group": "P2_1/c", "property": "effective masses", "method": {"name": "r²SCAN+rVV10 without spin–orbit coupling or phonons, as the bare bands' conductivity masses, averaged over each edge's carriers at 300 K", "program": "The DFT code and BoltzTraP2 26.3.1", "known_error": "We have no test on crystals of molecules or on bands as narrow as its electrons', whose masses depend strongly on the functional, and whose real carriers often hop as small polarons."}, "notes": ["A carrier's mass is the harmonic mean over directions.", "The distance to the next band is the least at one k-point, among the states within 0.1 eV of the edge.", "Values are capped at 50 mₑ. A heavier mass is only rough, and the interpolation's noise can make it far too light.", "Coordinates of k are in the reciprocal axes of the conventional cell.", "The remaining notes are on the crystal's structure and ground state.", "In a crystal of molecules, the gap in r²SCAN+rVV10 was typically 35 to 45% narrower than by G₀W₀ in our tests."], "values": {"electron_mass_mₑ": 3.5, "electron_masses_by_direction_mₑ": {"at 2° from c": 1.3, "along b": 12, "at 2° from the normal to the bc plane": 42}, "electron_density_of_states_mass_mₑ": 6.3, "effective_density_of_conduction_states_at_300_K_per_cm3": 4e+20, "conduction_bottom_at": "near k = (0, 0.17, 0)", "distance_to_the_next_conduction_band_eV": 0.0, "hole_mass_mₑ": 2.4, "hole_masses_by_direction_mₑ": {"along c": 0.88, "along b": 8.2, "normal to the bc plane": "over 50"}, "hole_density_of_states_mass_mₑ": 4.4, "effective_density_of_valence_states_at_300_K_per_cm3": 2.3e+20, "valence_top_at": "zone-boundary point k = (0.5, 0, 0)", "distance_to_the_next_valence_band_eV": 0.1}, "structure": {"cell": {"a": 11.7, "b": 5.46, "c": 7.601, "beta": 94.17}, "sites": [["Hg", "2a", 0, 0, 0], ["C", "4e", 0.2049, 0.0131, 0.3188], ["C", "4e", 0.3964, 0.1981, 0.258], ["N", "4e", 0.175, 0.6864, 0.9053], ["N", "4e", 0.2729, 0.7105, 0.4725], ["N", "4e", 0.3202, 0.029, 0.3378], ["N", "4e", 0.361, 0.6624, 0.9335], ["H", "4e", 0.3602, 0.1186, 0.7601], ["H", "4e", 0.4061, 0.1418, 0.1222], ["H", "4e", 0.4787, 0.3076, 0.8345], ["S", "4e", 0.1201, 0.2322, 0.2103]], "relaxed_in": "r²SCAN+rVV10", "starting_structure": "a measured one from the Crystallography Open Database"}, "ground_state": {"method": "r²SCAN+rVV10", "program": "dft", "energy_above_hull_meV_per_atom": 309, "magnetic_order": "none"}, "notes_on_the_results": {"notes": ["The conduction band comes within 0.02 eV of its bottom at Γ too.", "The valence band comes within 0.02 eV of its top at Γ too.", "Holes, whose edge lies at the zone-boundary point k = (0.5, 0, 0): 0.88 mₑ along c, 8.19 along b and 170 normal to the bc plane, with a harmonic mean of 2.37. Their band comes within 0.02 eV of that edge at Γ, where the gap counts as direct. Their density-of-states mass, with all bands and valleys, is 4.44 mₑ. At the edge's own wavevector, the next band lies 0.19 eV lower. Among the states within 0.1 eV of the edge, that vertical distance falls to about 0.10 eV.", "The remaining notes are on the crystal's structure and ground state.", "Its volume ends 5% smaller than in the measured structure from which it began. The calculation leaves out thermal and zero-point expansion."]}, "run_times": {"this_property": ["r²SCAN+rVV10 single point with band energies, 6 runs (42 atoms, 24 k-points): from 7 s (bands at 1 k-point) to 68 s (bands at 320 k-points) on 16 vCPUs (Intel Xeon), summing to 3.4 min.", "BoltzTraP2, band interpolation and Boltzmann transport (42 atoms, 4 bands, 529 irreducible k-points): 4 s on 4 vCPUs (Intel Xeon).", "Together these used 54 vCPU-minutes."]}}